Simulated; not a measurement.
{"formula": "Au2O2(SO4)", "space_group": "Pc", "property": "relaxed structure and formation energy", "method": {"name": "r²SCAN", "program": "our DFT code", "known_error": "On oxides and halides in our tests, it missed measured formation enthalpies by 0.07 eV per atom and volumes by 1% on average. Its competing phases and elements may have used any of our builds. Put on one zero, their energies agreed within 0.13 meV per atom in nine of ten, but about one magnetic run in fifty ended in another state."}, "notes": ["A learned potential took the relaxation's first steps, and DFT finished it. No distortion of lower symmetry was looked for, except any that an order of spins or orbitals brings, so the crystal may be unstable against one.", "The values with spin–orbit coupling rest on a further run, with no atom moved. All the others leave it out. In our tests on six compounds, our DFT code and VASP differed by 0.01 eV per atom on average in the coupling's effect on the formation energy.", "The hull is built from a list of measured and predicted phases of these elements, in the same method. Most of those were relaxed by a learned potential and then loosely by DFT, which in a few left the potential's cell as it was.", "In our tests the cohesive energies of 22 transition metals missed by 0.4 eV per atom on average, and a compound carries its elements' errors in proportion.", "A label such as Au1 counts that element's sites, in the structure's order.", "The formation energy is relative to fcc Au, orthorhombic S₈ and O₂ molecules.", "Our list of phases has no other structure of this formula, so none was compared.", "In our tests on compounds of Rh, Ir, Pd, Pt or Au with oxygen or a halogen, the gap in r²SCAN was typically 30 to 50% narrower than HSE06's, which may itself be too wide."], "structure": {"cell": {"a": 7.077, "b": 4.566, "c": 7.755, "beta": 104.54}, "sites": [["Au", "2a", 0, 0.1691, 0], ["Au", "2a", 0.3582, 0.3209, 0.6098], ["S", "2a", 0.6826, 0.175, 0.1979], ["O", "2a", 0.1176, 0.5056, 0.1365], ["O", "2a", 0.2415, 0.0123, 0.9632], ["O", "2a", 0.5167, 0.3253, 0.2444], ["O", "2a", 0.6334, 0.1351, 0.6498], ["O", "2a", 0.7341, 0.3239, 0.0454], ["O", "2a", 0.8536, 0.1838, 0.3543]], "relaxed_in": "r²SCAN", "before_relaxation": {"source": "a calculated one from the Alexandria database", "space_group": "Pc", "cell": {"a": 7.191, "b": 4.655, "c": 8.185, "beta": 105.07}, "sites": [["Au", "2a", 0, 0.1611, 0], ["Au", "2a", 0.3598, 0.3272, 0.6078], ["S", "2a", 0.6849, 0.1696, 0.1972], ["O", "2a", 0.1189, 0.4967, 0.1316], ["O", "2a", 0.2413, 0.0033, 0.9649], ["O", "2a", 0.5203, 0.3221, 0.2385], ["O", "2a", 0.6358, 0.1382, 0.6547], ["O", "2a", 0.7363, 0.3131, 0.0509], ["O", "2a", 0.8534, 0.1823, 0.3494]]}}, "values": {"formation_energy_eV_per_atom": -0.578, "energy_above_hull_meV_per_atom": 80, "cohesive_energy_eV_per_atom": 3.56, "band_gap_eV": 1.32, "gap_is_direct": false, "least_direct_gap_eV": 1.37, "density_g_per_cm3": 7.15, "volume_Å3_per_atom": 13.48, "magnetic_order": "none", "formation_energy_with_spin_orbit_eV_per_atom": -0.594, "band_gap_with_spin_orbit_eV": 1.3, "least_direct_gap_with_spin_orbit_eV": 1.34, "dimensions_of_bonding": 3, "is_polar": true, "nearest_neighbours_Å": {"S–O": 1.48, "Au–O": 1.93}, "neighbours": {"Au1 and Au2": "4 O at 1.93 to 2.12 Å [AuO₄ square, angles 83 to 97°]", "S": "4 O (3 at 1.48 and 1 at 1.49 Å)", "O1 and O2": "2 Au at 1.93 to 1.95 Å (117 to 122° apart)", "O3, O4, O5 and O6": "1 S at 1.48 to 1.49 Å and 1 Au at 2.07 to 2.12 Å (S–O–Au 113 to 128°)"}, "shortest_distances_of_other_pairs_Å": {"Au–Au": 3.33}, "lowest_mixture_of_other_formulas": [{"formula": "AuSO4", "space_group": "Pbca", "share_of_atoms": 0.667, "formation_energy_eV_per_atom": -0.924, "structure_is_from": "the Materials Project"}, {"formula": "Au2O3", "space_group": "Fdd2", "share_of_atoms": 0.278, "formation_energy_eV_per_atom": -0.144, "structure_is_from": "the Materials Project"}, {"formula": "O2", "space_group": "C2/m", "share_of_atoms": 0.056, "formation_energy_eV_per_atom": -0.028, "structure_is_from": "the Materials Project"}], "energy_above_that_mixture_meV_per_atom": 80}, "notes_on_the_results": {"notes": ["Through its 4 O, each Au shares corners with 2 Au (Au–O–Au 117 to 122°) and 2 S. Through its 4 O, S shares corners with 4 Au.", "No moments survive from a start with parallel spins.", "The band gap is indirect, from the zone-boundary point k = (0.5, 0, 0) to a point near k = (0.21, 0, −0.26). The least direct gap lies at a point near k = (0.26, 0, −0.22). Here k is in the reciprocal axes of the conventional cell."]}, "run_times": {"relaxation_and_ground_state": ["The learned potential PET-MAD, first guess at the structure, which DFT may not use (18 atoms): 13 s on 4 vCPUs (AMD EPYC).", "Our DFT code, r²SCAN single point, 2 runs (18 atoms): 13 s (32 k-points) and 28 s (36 k-points, spin-polarised) on 4 vCPUs (AMD EPYC).", "Our DFT code, r²SCAN single point (18 atoms, 160 k-points): 12 s on 16 vCPUs (AMD EPYC).", "Our DFT code, r²SCAN relaxation (18 atoms, 36 k-points, 5 steps): 15 s on 16 vCPUs (AMD EPYC).", "Our DFT code, r²SCAN single point with band energies (18 atoms, 36 k-points, bands at 103 k-points): 15 s on 16 vCPUs (AMD EPYC).", "Our DFT code, r²SCAN single point with band energies, 2 runs (18 atoms, 36 k-points): 22 s (bands at 28 k-points) and 23 s (bands at 33 k-points) on 4 vCPUs (AMD EPYC).", "Our DFT code, r²SCAN+SOC single point with band energies (18 atoms, 32 k-points, bands at 15 k-points): 15 s on 16 vCPUs (AMD EPYC).", "Together these used 22 vCPU-minutes."]}}